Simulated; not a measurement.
{"formula": "RbLiBeI4", "space_group": "P2_1/m", "property": "orbital make-up of the electronic states", "method": {"name": "r²SCAN+rVV10, with Löwdin's projections of the states", "program": "our DFT code", "known_error": "In our tests on 61 crystals, our DFT code and VASP agreed within 0.05 eV on a centre and 1 point on a share nine times in ten, but another choice of orbitals often changes a share by 10 to 60% of itself, and typically moves a centre by 0.1 eV, or by 0.3 for an early metal's d and 0.7 for a metal's p."}, "notes": ["Our DFT code projects the states on free atoms' orbitals, made orthogonal by Löwdin's method, and our own script averages over energy, so counts and shares are approximate.", "A shell's centre is the mean energy of the middle 80% of its filled states, over all its element's atoms, and its marks are the means around their 10% and 90% points. Its count includes its share of the bonds, so a formally empty shell has one too.", "Energies are from the valence-band top, and states are counted down to −17 eV. A shell may have gaps between its marks, so its centre is a mean and needn't be a level. Weight in a distant band can pull a mark far out, and the centre too.", "The shares of the highest filled and the lowest empty state are means over any states that are degenerate with them. Those within 0.3 eV can differ, since a flatter band nearby can outweigh that state.", "These states are calculated without spin–orbit coupling, which would split I 5p and Rb 4p.", "The remaining notes are on the crystal's structure and ground state.", "The gap of a halide in r²SCAN+rVV10 is typically 25 to 35% too narrow, by our tests.", "With spin–orbit coupling a gap in r²SCAN+rVV10 is usually too narrow, so it needn't be nearer the real one than the gap without."], "caution": "Some of these results are doubtful; see the notes after them.", "values": {"filled_shells": {"Rb 4p": {"electrons_per_atom": 6.0, "centre_eV": -10.49, "lower_mark_eV": -10.5, "upper_mark_eV": -10.4}, "I 5p": {"electrons_per_atom": 5.4, "centre_eV": -1.66, "lower_mark_eV": -3.3, "upper_mark_eV": -0.6}}, "shares_within_0.3_eV_of_the_valence_band_top_percent": {"I 5p": 99, "the rest": 1}, "shares_within_0.3_eV_of_the_conduction_band_bottom_percent": {"I 5p": 9, "the rest": 91}, "shares_of_the_highest_filled_state_percent": {"I 5p": 99, "the rest": 1}, "shares_of_the_lowest_empty_state_percent": {"I 5p": 10, "the rest": 90}}, "structure": {"cell": {"a": 6.747, "b": 8.037, "c": 9.644, "beta": 107.19}, "sites": [["Rb", "2e", 0.2425, 0.25, 0.0752], ["Li", "2e", 0.2855, 0.25, 0.6329], ["Be", "2e", 0.8145, 0.25, 0.6877], ["I", "2e", 0.5459, 0.25, 0.4599], ["I", "2e", 0.6462, 0.25, 0.8835], ["I", "4f", 0.0384, 0.0091, 0.7206]], "relaxed_in": "r²SCAN+rVV10", "starting_structure": "a calculated one from the Alexandria database"}, "ground_state": {"method": "r²SCAN+rVV10", "program": "our DFT code", "energy_above_hull_meV_per_atom": 28, "magnetic_order": "none"}, "notes_on_the_results": {"notes": ["The highest energy at which Rb 4p holds most of the states is −10.41 eV, and the next band begins 6.10 eV above that.", "The rest of the states lies in shells that aren't named, such as most elements' outer s, or in no orbital, as between the atoms. At the conduction-band bottom it is so large that the named shells are a poor description. Most metals' empty p shells aren't projected on, so their neighbours' counts and shares take in part of that weight."]}, "run_times": {"this_property": ["Our DFT code, r²SCAN+rVV10 single point with density of states (14 atoms, 36 k-points, 378-point k-mesh for the density of states): 55 s on 16 vCPUs (Intel Xeon)."]}}